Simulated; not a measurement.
{"formula": "Hg3Sb2Br2", "space_group": "P-1", "property": "Mössbauer parameters", "of": {"nucleus": "121Sb"}, "method": {"name": "r²SCAN+rVV10", "program": "dft", "known_error": "In our tests its isomer shifts missed 16 measured ones by 0.5 mm/s on average, and its quadrupole couplings missed 83 measured ones of various elements, three of them Sb's, by 10% in the median."}, "notes": ["The parameters are for atoms at rest. Velocities are for the γ ray of 37.13 keV. The coupling is eQVzz, for the ground level's tabulated quadrupole moment Q of −543 mb (Stone, IAEA, INDC(NDS)-0833, 2021).", "The isomer shift is against InSb, from the density at the nucleus by a straight line that is fitted to the measured shifts of 16 sites. In our tests that line put InSb itself at +0.47 mm/s, and not at zero. How well it ranks similar crystals hasn't been tested.", "Spin–orbit coupling is left out, which can move the gradients at and beside Hg and Sb. In our tests it moved some heavy elements' by next to nothing, and Bi's in Bi₂Se₃ by over half."], "caution": "The crystal's structure or ground state is in some doubt; see the notes after the results.", "structure": {"cell": {"a": 4.636, "b": 6.424, "c": 8.7, "alpha": 77.93, "beta": 76.8, "gamma": 70.24}, "sites": [["Hg", "1a", 0, 0, 0], ["Hg", "2i", 0.2123, 0.2429, 0.3132], ["Sb", "2i", 0.2825, 0.3174, -0.0048], ["Br", "2i", 0.1255, 0.1943, 0.6182]], "relaxed_in": "r²SCAN+rVV10", "starting_structure": "a calculated one from the Alexandria database"}, "values": {"sites": {"Sb": {"isomer_shift_mm_per_s": -2.27, "quadrupole_coupling_mm_per_s": 7.99, "Vzz_1e21_V_per_m2": -18.2, "asymmetry": 0.64, "Vzz_axis": "at 77° to its shortest bond (to Hg)"}}}, "ground_state": {"method": "r²SCAN+rVV10", "program": "dft", "energy_above_hull_meV_per_atom": 56, "magnetic_order": "none"}, "notes_on_the_results": {"notes": ["By Löwdin's projections, Sb's valence shell holds 1.86 s and 3.55 p electrons, of which the p orbital along the axis of Vzz holds 1.36 electrons, and the two across it 1.10 each on average. These counts move charge from anions to cations, so they compare only between sites with like neighbours, and to about 0.03 electron. In our tests such counts followed large changes of a gradient, but not always those of about 10%. In a few test crystals an s electron was worth about −19 mm/s of shift, and a p electron +1.", "The remaining notes are on the crystal's structure and ground state.", "In r²SCAN+rVV10, a gap as narrow as this crystal's is often half the real one, or less."]}, "run_times": {"this_property": ["r²SCAN+rVV10 single point with electric field gradients (7 atoms, 168 k-points): 8 s on 16 vCPUs (Intel Xeon).", "r²SCAN+rVV10 single point (7 atoms, 168 k-points): 14 s on 16 vCPUs (Intel Xeon).", "Together these used 5.9 vCPU-minutes."]}}